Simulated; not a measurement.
{"formula": "Pd8Cu2Ge", "space_group": "C2/m", "property": "plasma frequency and Fermi velocity", "method": {"name": "r²SCAN", "program": "The DFT code and BoltzTraP2 26.3.1", "known_error": "In our tests on 28 metals, its plasma frequencies missed the measured ones by 13% in the median and were mostly too high, most of all in the magnets Fe and FeSn, at 1.7 and 2.6 times the measured."}, "notes": ["BoltzTraP2 interpolated the bands from 15940 irreducible k-points. The sums over the Fermi surface are at 300 K, without spin–orbit coupling. The plasma frequency is Drude's, unscreened. All electrons are taken to have one mean free path λ, which isn't calculated. Correlations that make electrons heavier are left out."], "values": {"plasma_frequency_eV": 3.51, "rms_fermi_velocity_1e5_m_per_s": 3.06, "resistivity_times_mean_free_path_1e-16_ohm_m2": 15.8, "lowest_plasma_frequency_eV": 2.99, "highest_plasma_frequency_eV": 4.14, "resistivity_times_mean_free_path_along_best_axis_1e-16_ohm_m2": 12.8, "resistivity_times_mean_free_path_along_worst_axis_1e-16_ohm_m2": 18.1}, "structure": {"cell": {"a": 13.734, "b": 4.031, "c": 5.841, "beta": 103.02}, "sites": [["Pd", "4i", 0.095, 0, 0.4505], ["Pd", "4i", 0.1747, 0, 0.9191], ["Pd", "4i", 0.349, 0, 0.7941], ["Pd", "4i", 0.4594, 0, 0.256], ["Cu", "4i", 0.2774, 0, 0.3548], ["Ge", "2a", 0, 0, 0]], "relaxed_in": "r²SCAN", "starting_structure": "a calculated one from the Alexandria database"}, "ground_state": {"method": "r²SCAN", "program": "dft", "energy_above_hull_meV_per_atom": 37, "magnetic_order": "none"}, "notes_on_the_results": {"notes": ["The plasma frequency is 4.14 eV at 9° from [101], 3.30 at 21° from c and 2.99 along b, with a root mean square of 3.51. On their own k-mesh, these sums have 0.72 states per eV and atom at the Fermi level.", "The resistivity times λ is 12.8 × 10⁻¹⁶ Ω m² at 9° from [101], 17.7 along b and 18.1 at 20° from c, with a harmonic mean of 15.8."]}, "run_times": {"this_property": ["r²SCAN single point with band energies, 42 runs (11 atoms, 315 k-points): from 16 s (bands at 473 k-points) to 52 s (bands at 797 k-points) on 16 vCPUs, summing to 19 min.", "BoltzTraP2, band interpolation and Boltzmann transport, 4 runs (11 atoms): from 7 s (8 bands, 128 irreducible k-points) to 56 s (8 bands, 2,832 irreducible k-points) on 4 vCPUs (AMD EPYC), summing to 85 s.", "BoltzTraP2, band interpolation and Boltzmann transport, 2 runs (11 atoms, 8 bands): 2.4 min (7,352 irreducible k-points) and 15 min (15,940 irreducible k-points) on 32 vCPUs (Intel Xeon).", "Together these used 14 vCPU-hours."]}}